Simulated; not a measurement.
{"formula": "Ca2MnSnCl8", "space_group": "P2/m", "property": "Mössbauer parameters", "of": {"nucleus": "119Sn"}, "method": {"name": "r²SCAN+rVV10", "program": "dft", "known_error": "In our tests its isomer shifts missed 27 measured ones by 0.12 mm/s on average, and its splittings were typically a quarter off, and too large for tin(II)."}, "notes": ["The parameters are for atoms at rest. Velocities are for the γ ray of 23.87 keV. They are calculated without the U, on the structure and in the magnetic order that r²SCAN+U+rVV10 gave. The splitting has the sign of eQVzz, for the excited level's tabulated quadrupole moment Q of −132 mb (Stone, IAEA, INDC(NDS)-0833, 2021).", "The hyperfine field rests on the calculated magnetic order, leaves out its orbital and dipolar parts, and isn't given as a value. At Sb in Pd₂MnSb it was 15% too large (Phys. Rev. C 13, OSTI 7362589).", "The isomer shift is against CaSnO₃ or SnO₂, from the density at the nucleus by a straight line that is fitted to the measured shifts of 27 sites. How well it ranks similar crystals hasn't been tested.", "Spin–orbit coupling is left out, which can move the gradients at and beside Sn. In our tests it moved some heavy elements' by next to nothing, and Bi's in Bi₂Se₃ by over half.", "The gradients are those of the magnetic state, whose order, uneven filling of the orbitals or slight distortion can give a site a gradient or an asymmetry that the structure's symmetry forbids.", "The remaining notes are on the crystal's structure and ground state.", "In our tests on five chlorides and bromides, the gap in r²SCAN with a U was up to 1.5 eV too narrow.", "r²SCAN+U+rVV10 can choose the wrong magnetic order, or give one to a crystal that really has none."], "structure": {"cell": {"a": 6.098, "b": 8.199, "c": 6.391, "beta": 90.14}, "sites": [["Ca", "2i", 0, 0.2407, 0], ["Mn", "1g", 0.5, 0, 0.5], ["Sn", "1h", 0.5, 0.5, 0.5], ["Cl", "2m", 0.25, 0, 0.8277], ["Cl", "2n", 0.2351, 0.5, 0.8561], ["Cl", "4o", 0.2656, 0.2259, 0.3453]], "relaxed_in": "r²SCAN+U+rVV10 (U = 1.7 eV on Mn)", "starting_structure": "a calculated one from the Alexandria database"}, "values": {"sites": {"Sn": {"isomer_shift_mm_per_s": 4.4, "quadrupole_splitting_mm_per_s": -0.29, "Vzz_1e21_V_per_m2": 3.38, "asymmetry": 0.36, "Vzz_axis": "at 88° to its shortest bond (to Cl)", "contact_hyperfine_field_T": null}}}, "ground_state": {"method": "r²SCAN+U+rVV10", "program": "dft", "energy_above_hull_meV_per_atom": 36, "magnetic_order": "antiferromagnetic"}, "notes_on_the_results": {"notes": ["At Sn the calculation gives a contact hyperfine field of zero.", "By Löwdin's projections, Sn's valence shell holds 1.96 s and 1.28 p electrons, of which the p orbital along the axis of Vzz holds 0.39 electrons, and the two across it 0.44 each on average. These counts move charge from anions to cations, so they compare only between sites with like neighbours, and to about 0.03 electron. In our tests an imbalance of under 0.2 electron followed the gradient poorly. In a few test crystals an s electron was worth about +3.6 mm/s of shift, and a p electron −0.4."]}, "run_times": {"this_property": ["r²SCAN+rVV10 single point, 2 runs (24 atoms, spin-polarised): 17 s (16 k-points) and 32 s (54 k-points) on 16 vCPUs (Intel Xeon).", "r²SCAN+rVV10 single point with electric field gradients (24 atoms, 54 k-points, spin-polarised): 46 s on 16 vCPUs (Intel Xeon).", "r²SCAN+rVV10 single point (24 atoms, 54 k-points, spin-polarised): 39 s on 16 vCPUs (Intel Xeon).", "Together these used 36 vCPU-minutes."]}}